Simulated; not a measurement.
{"formula": "C16H12K2O6", "space_group": "P2_1/c", "property": "band gap", "method": {"name": "HSE06, without phonons or spin–orbit coupling, but for the values that name the coupling", "program": "dft", "known_error": "In our tests on crystals other than halides to which it gave 4 to 6 eV, HSE06 missed 14 measured band gaps by 0.4 eV on average, nearly always too narrow, and 28 edges of absorption by as much, either way."}, "notes": ["Coordinates of k are in the reciprocal axes of the conventional cell."], "structure": {"cell": {"a": 18.119, "b": 3.916, "c": 11.206, "beta": 108.36}, "sites": [["K", "4e", 0.0613, 0.1816, 0.1496], ["H", "4e", 0.1917, 0.7118, 0.2439], ["H", "4e", 0.2321, 0.1177, 0.6132], ["H", "4e", 0.3221, 0.5962, 0.7471], ["H", "4e", 0.362, 0.1891, 0.1178], ["H", "4e", 0.4356, 0.6427, 0.5472], ["H", "4e", 0.492, 0.2308, 0.1055], ["C", "4e", 0.1225, 0.7137, 0.9236], ["C", "4e", 0.2022, 0.5956, 0.9281], ["C", "4e", 0.2288, 0.6548, 0.8255], ["C", "4e", 0.2515, 0.0712, 0.5326], ["C", "4e", 0.3015, 0.5457, 0.8263], ["C", "4e", 0.3249, 0.1822, 0.5353], ["C", "4e", 0.3492, 0.1301, 0.4304], ["C", "4e", 0.4678, 0.068, 0.0228], ["O", "4e", 0.0805, 0.6559, 0.3218], ["O", "4e", 0.1012, 0.674, 0.0197], ["O", "4e", 0.4186, 0.2395, 0.4211]], "relaxed_in": "r²SCAN+rVV10", "starting_structure": "a measured one from the Crystallography Open Database"}, "values": {"band_gap_eV": 4.7, "gap_type": "direct", "valence_top_at": "zone-boundary point k = (0.5, 0, 0)", "conduction_bottom_at": "zone-boundary point k = (0.5, 0, 0)", "least_direct_gap_eV": 4.7, "band_gap_with_spin_orbit_eV": 4.7}, "ground_state": {"method": "r²SCAN+rVV10", "program": "dft", "energy_above_hull_meV_per_atom": 178, "band_gap_eV": 3.92, "magnetic_order": "none"}, "notes_on_the_results": {"notes": ["The valence bands are as high at Γ, to within 0.01 eV.", "Spin–orbit coupling doesn't change the gap in r²SCAN on this structure, and so is taken not to change HSE06's."]}, "run_times": {"this_property": ["HSE06 single point with band energies (72 atoms, 10 k-points, bands at 6 k-points): 36 s on 32 vCPUs (AMD EPYC).", "r²SCAN single point, 2 runs (72 atoms): 9 s (18 k-points) and 20 s (60 k-points) on 16 vCPUs (AMD EPYC).", "r²SCAN single point with band energies, 2 runs (72 atoms, 18 k-points): 15 s (bands at 11 k-points) and 22 s (bands at 37 k-points) on 16 vCPUs (AMD EPYC).", "r²SCAN+SOC single point with band energies (72 atoms, 18 k-points, with a search for the band edges over many further k-points): 39 s on 16 vCPUs (AMD EPYC).", "Together these used 47 vCPU-minutes.", "Of these, the runs added for a study of the band edges with spin–orbit coupling (methods run: r²SCAN, r²SCAN+SOC) used 28 vCPU-minutes.", "A calculation may also rest on runs that weren't added for it."]}}